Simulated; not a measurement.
{"formula": "Ni4Pt", "space_group": "I4/m", "property": "optical response and colour of a metal", "method": {"name": "r²SCAN", "program": "dft", "known_error": "In our tests on 21 metals, its reflectance near 633 nm missed the measured one by 4 percentage points in the median, but by 19 to 28 in copper, TiN and AuAl₂, and in an earlier test by 38 in VN."}, "notes": ["The spectrum is that of independent particles, without local fields or spin–orbit coupling. The free electrons' damping isn't calculated, but taken as 0.1 eV. The transitions between bands are smeared by 0.1 eV, and their lifetimes, which would smooth peaks and dips, are left out.", "A reflectance is a flat surface's at normal incidence, and the colour is that of its mirror reflection in daylight. They and ε are means over polarisations. The film is free-standing and has that mean ε, and the sunlight is AM1.5G. The sphere is far smaller than the wavelength, and a value for a range is a mean over photon energy.", "These are the figures of the magnetic order that is given, and can change much with that order. The plasma energy and colour can be far off if the moments are false.", "The lowest plasmon is taken as the first energy at which ε₁ rises through zero with an ε₂ under 2, or under 5 if that zero is sharp.", "The remaining notes are on the crystal's structure and ground state.", "r²SCAN can give a metal moments that are too large, or that the real one lacks, and can choose the wrong order."], "values": {"unscreened_plasma_energy_of_free_electrons_eV": 6.21, "least_unscreened_plasma_energy_over_polarisations_eV": 6.08, "polarisation_of_plasmon_and_onset": "none, as they are those of the mean ε", "lowest_plasmon_eV": null, "interband_onset_eV": null, "reflectance_percent": {"450 nm": 70, "550 nm": 69, "633 nm": 71, "650 nm": 71}, "permittivity_at_633_nm": {"ε1": -16, "ε2": 24}, "interband_ε2": {"0.5 eV": 76, "0.75 eV": 43, "1 eV": 36, "1.25 eV": 38, "1.5 eV": 34, "2 eV": 23, "3 eV": 11, "5 eV": 5.1}, "plasmonic_quality_−ε1/ε2_at_633_nm": 0.65, "colour_CIELAB": {"L*": 87, "a*": 0, "b*": 0, "C*": 0}, "sunlight_absorbed_by_an_opaque_piece_percent": 27, "daylight_through_a_10_nm_film_percent": 18, "width_of_hyperbolic_range_eV": 0.0, "absorption_of_a_small_sphere_in_water_um2_per_um3": {"400 to 700 nm": 13, "700 to 1350 nm": 3.2}, "mean_interband_ε2_from_800_to_2500_nm": 42}, "structure": {"cell": {"a": 5.677, "c": 3.602}, "sites": [["Ni", "8h", 0.1949, 0.404, 0], ["Pt", "2a", 0, 0, 0]], "relaxed_in": "r²SCAN", "starting_structure": "a calculated one from the Alexandria database"}, "ground_state": {"method": "r²SCAN", "program": "dft", "energy_above_hull_meV_per_atom": 5, "magnetic_order": "ferromagnetic"}, "notes_on_the_results": {"notes": ["The free electrons' plasma energy is 6.21 eV (6.3 across c and 6.1 along c). The mean ε₁ first rises through zero at 9.61 eV, but with an ε₂ of 2.6 that is too damped to count as a plasmon. With such a loss a zero counts only if its width is under a fifth of its energy, and this one's width is more than that energy. The mean ε has no plasmon up to 24 eV.", "The mean ε₂ of the transitions between bands is already over 1 at 0.3 eV, the lowest energy that is looked at, so no onset is given.", "The absorption of a small sphere of it in water has no strong, clear peak between 0.5 and 5 eV, but rises to 100 μm² per μm³ by 5 eV. The sphere's plasmon needs ε₁ near −3.5 and a small ε₂."]}, "run_times": {"this_property": ["r²SCAN single point with independent-particle optics (5 atoms, 1,440 k-points, 45 empty bands, spin-polarised): 84 min on 4 vCPUs (Intel Xeon)."]}}